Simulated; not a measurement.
{"formula": "CdZn4Se5", "space_group": "R3m", "property": "electronic permittivity and Born charges", "method": {"name": "HSE06 perturbation theory, with the ions held, on the structure from r²SCAN", "program": "dft", "known_error": "In our tests of HSE06 on 19 crystals without moments, the electronic permittivity was typically 2% from the measured one, and at worst 35% too low."}, "notes": ["Those differ slightly, which adds to the error of any difference between the runs, and can by itself fail a check.", "The indices and the reflectance, at normal incidence, hold well below the gap and above the vibrations, and the polarisability is by Clausius and Mossotti's relation. A single permittivity is a mean over directions, and the single index and the reflectance follow from the mean electronic permittivity. The principal indices are listed lowest first, and the birefringence is their spread.", "Tensors have x along a and y in the plane of a and b, and a Born tensor is that of the atom at its site's listed position, with a row for each direction of the field. An element's sites are numbered in the structure's order.", "The structure's stability wasn't tested in HSE06.", "The remaining notes are on the crystal's structure and ground state.", "The gap in r²SCAN is typically 20 to 30% too narrow, by our tests."], "caution": "Some of these results are doubtful; see the notes after them.", "values": {"electronic_permittivity": 6.1, "refractive_index": 2.47, "principal_refractive_indices": [2.465, 2.465, 2.479], "birefringence": 0.014, "reflectance_below_the_gap": 0.179, "electronic_polarisability_Å3_per_formula_unit": 35.9, "electronic_permittivity_tensor": [[6.08, 0, 0], [0, 6.08, 0], [0, 0, 6.15]], "born_charges_e": [{"site": "Cd", "mean": 2.12, "tensor": [[2.06, 0, 0], [0, 2.06, 0], [0, 0, 2.24]]}, {"site": "Zn1", "mean": 2.09, "tensor": [[2.1, 0, 0], [0, 2.1, 0], [0, 0, 2.08]]}, {"site": "Zn2", "mean": 2.09, "tensor": [[2.12, 0, 0], [0, 2.12, 0], [0, 0, 2.02]]}, {"site": "Zn3", "mean": 2.1, "tensor": [[2.08, 0, 0], [0, 2.08, 0], [0, 0, 2.15]]}, {"site": "Zn4", "mean": 2.1, "tensor": [[2.11, 0, 0], [0, 2.11, 0], [0, 0, 2.08]]}, {"site": "Se1", "mean": -2.1, "tensor": [[-2.15, 0, 0], [0, -2.15, 0], [0, 0, -2.02]]}, {"site": "Se2", "mean": -2.1, "tensor": [[-2.13, 0, 0], [0, -2.13, 0], [0, 0, -2.05]]}, {"site": "Se3", "mean": -2.1, "tensor": [[-2.11, 0, 0], [0, -2.11, 0], [0, 0, -2.08]]}, {"site": "Se4", "mean": -2.1, "tensor": [[-1.98, 0, 0], [0, -1.98, 0], [0, 0, -2.33]]}, {"site": "Se5", "mean": -2.1, "tensor": [[-2.11, 0, 0], [0, -2.11, 0], [0, 0, -2.08]]}]}, "structure": {"cell": {"a": 4.061, "c": 50.14}, "sites": [["Cd", "3a", 0, 0, 0], ["Zn", "3a", 0, 0, 0.1979], ["Zn", "3a", 0, 0, 0.4018], ["Zn", "3a", 0, 0, 0.5958], ["Zn", "3a", 0, 0, 0.7998], ["Se", "3a", 0, 0, 0.0526], ["Se", "3a", 0, 0, 0.2468], ["Se", "3a", 0, 0, 0.4507], ["Se", "3a", 0, 0, 0.6445], ["Se", "3a", 0, 0, 0.8487]], "relaxed_in": "r²SCAN", "starting_structure": "a calculated one from the Alexandria database"}, "ground_state": {"method": "r²SCAN", "program": "dft", "energy_above_hull_meV_per_atom": 17, "magnetic_order": "none"}, "notes_on_the_results": {"notes": ["The field's k-mesh was a little too coarse. So HSE06's response is corrected by two thirds of the change that r²SCAN shows from that mesh to a converged one, since HSE06's electronic permittivity changed by about that share in our tests. Uncorrected, the mean electronic permittivity is 6.00.", "Where the gap without exact exchange is narrow or closed, as it is here, HSE06's electronic permittivity can be far off.", "The remaining notes are on the crystal's structure and ground state.", "Another structure of this formula, one from the Materials Project in space group I-4m2, lies 8 meV per atom below the crystal."]}, "run_times": {"this_property": ["HSE06 single point (10 atoms, 49 k-points): 23 s on 16 vCPUs (AMD EPYC).", "HSE06 DFPT permittivity and Born charges with their ground state (10 atoms, 49 k-points): 13 min on 32 vCPUs (AMD EPYC).", "r²SCAN DFPT permittivity and Born charges with their ground state (10 atoms, 49 k-points): 99 s on 16 vCPUs (AMD EPYC).", "r²SCAN DFPT permittivity and Born charges with their ground state (10 atoms, 121 k-points, further k-points of its own for the field's response): 62 s on 16 vCPUs (AMD EPYC).", "Together these used 7.9 vCPU-hours."]}}